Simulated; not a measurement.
{"material": "amorphous As₄₇Ge₁₃Se₄₀", "family": "selector and phase-change alloys", "design": {"base": "As", "second": "Ge", "second_percent": 13, "third": "Se", "third_percent": 40, "fourth": null, "fourth_percent": 0}, "nominal_atomic_percent": {"As": 47.0, "Ge": 13.0, "Se": 40.0}, "method": "One cell of this glass, which learned potentials quenched from the melt and DFT then relaxed. One cell's values scatter about the glass's. The melts were cooled under a load, which was chosen to bring six trial glasses near their measured densities. So fast a quench leaves more disorder than a real glass has, and the composition may really crystallise or unmix. VASP then calculated the cells in r²SCAN+rVV10 at one k-point, without spin. A learned potential proposes how the ions follow a strain or a field, and directions in which it slides are pinned. That can leave one cell's modulus a fifth too high. The moduli are Voigt's averages, an upper bound. Neighbours are counted within 0.4 Å of the sum of their covalent radii but not across four-membered rings, and their means are over the atoms. The mean bond length averages each kind of bond's median. The formation energy is from the elements' crystals and molecules, with no correction. The electrons' responses are plain r²SCAN's. The spectrum is of independent electrons on a finer mesh, with the empty bands raised by HSE06's shift. Tauc's line is fitted where α is 100,000 to 400,000 per cm. The index is at 1550 nm, from that spectrum alone. The index leaves out the defects' absorption, below the Tauc gap or under 0.25 eV in r²SCAN. A nearly gapless cell's index can be a fifth from the others'.", "check_against_measurements": {"summary": "Against measurements on chalcogenide films and glasses, this method's mean error, and its root-mean-square error in a change, were: density 3% low and 4% (32 cases, and 1 with no value); Young's modulus 14% low and 20% (32 cases); index 7% high and 11% (18 cases); dielectric constant κ 4% high and 24% (8 cases, and 2 with no value); Tauc gap 22% low and 29% (27 cases). Over amorphous materials of all sorts, they were 1% high and 2% for 50 bond lengths, and 1% high and 13% for 53 coordination numbers. Between like materials the Tauc gap did no better than predicting no change. There were too few cases to judge dielectric constant κ. No formation energy or thermal conductivity was compared.", "properties": {"density": {"bar": "met", "least_change_taken_as_resolved": "10%"}, "Young's modulus": {"bar": "missed, with an error in a change of 20%, against a bar of 13% and 44% for predicting no change", "least_change_taken_as_resolved": "22%"}, "refractive index": {"bar": "missed, with an error in a change of 11%, against a bar of 3.5% and 22% for predicting no change", "least_change_taken_as_resolved": "13%"}, "mean bond length": {"bar": "missed, with an error in a change of 2.7% among films, against a bar of 2% and 22% for predicting no change", "least_change_taken_as_resolved": "4%"}, "mean coordination number": {"bar": "missed, with an error in a change of 13% (15% among films), against a bar of 10% and 69% for predicting no change", "least_change_taken_as_resolved": "17%"}}, "failed": {"Tauc gap, between like materials": "an error in a change of 29%, against a bar of 9% and 24% for predicting no change"}}, "atoms_in_the_cell": {"As": 48, "Ge": 13, "Se": 41}, "density_g_per_cm3": 4.34, "youngs_modulus_gpa": 18.862, "mean_coordination": 2.706, "mean_bond_length_angstrom": 2.436, "formation_energy_ev_per_atom": -0.031, "static_dielectric_constant": 10.3, "refractive_index": 2.971, "tauc_gap_ev": 1.333, "bulk_modulus_gpa": 15.944, "shear_modulus_gpa": 7.239, "electronic_dielectric_constant": 8.364, "hse06_gap_between_levels_at_gamma_ev": 0.838, "failures": [], "structure_from_the_learned_potential": {"cubic_cell_side_angstrom": 14.306, "positions_angstrom": {"As": [[6.227, 9.584, 9.396], [11.606, 10.744, 3.926], [8.421, 0.426, 5.935], [12.593, 12.544, 2.446], [4.672, 2.706, 6.621], [2.853, 11.524, 6.443], [6.709, 13.067, 11.014], [11.901, 14.175, 12.479], [9.701, 3.424, 8.125], [5.058, 10.373, 6.64], [9.341, 13.091, 4.255], [2.377, 10.956, 8.844], [13.661, 10.257, 5.193], [0.549, 13.962, 7.336], [11.407, 1.881, 13.883], [3.808, 13.404, 13.846], [4.36, 13.485, 6.718], [13.736, 1.225, 8.885], [2.796, 13.076, 10.069], [13.554, 3.092, 7.242], [1.545, 7.074, 1.722], [5.493, 13.155, 4.515], [1.461, 8.316, 6.448], [0.59, 6.643, 8.07], [6.352, 3.773, 9.638], [6.76, 11.942, 8.866], [2.42, 3.376, 8.932], [12.584, 10.198, 7.455], [9.564, 3.416, 4.055], [9.607, 13.487, 0.955], [9.204, 11.92, 8.738], [6.785, 9.326, 11.742], [7.982, 11.413, 12.315], [4.552, 2.148, 9.073], [10.953, 0.034, 2.86], [11.921, 4.187, 8.807], [8.766, 5.005, 2.266], [6.979, 7.659, 5.963], [12.308, 1.934, 5.449], [4.785, 11.928, 1.333], [13.061, 8.158, 8.838], [2.691, 4.567, 12.703], [10.479, 1.416, 6.974], [13.003, 13.835, 5.696], [12.119, 8.917, 2.309], [4.656, 7.954, 6.854], [0.063, 11.688, 8.391], [11.618, 14.223, 8.671]], "Ge": [[0.87, 12.767, 11.632], [3.065, 5.255, 10.357], [4.695, 5.365, 1.256], [5.475, 2.347, 13.298], [8.979, 8.164, 0.884], [10.639, 5.37, 13.548], [14.004, 6.038, 13.612], [4.478, 12.259, 11.743], [11.342, 6.538, 8.1], [14.042, 9.682, 13.526], [9.282, 4.774, 6.064], [5.31, 8.413, 1.254], [8.001, 8.47, 8.092]], "Se": [[8.549, 6.499, 13.503], [3.17, 7.412, 5.039], [2.472, 4.845, 1.803], [1.505, 11.419, 13.451], [12.106, 7.01, 12.646], [6.003, 0.133, 13.979], [4.519, 9.917, 12.278], [3.654, 13.292, 2.94], [10.779, 6.604, 5.797], [7.538, 2.269, 4.703], [1.509, 7.591, 13.537], [1.92, 7.301, 9.974], [5.804, 3.293, 1.163], [9.114, 1.305, 14.231], [7.229, 9.759, 0.998], [9.833, 10.96, 10.867], [14.216, 0.53, 12.398], [10.948, 3.495, 12.128], [3.492, 9.885, 1.658], [5.004, 6.878, 13.749], [13.707, 5.974, 1.683], [10.964, 4.508, 1.442], [5.637, 6.75, 2.943], [13.327, 11.715, 10.505], [3.282, 2.247, 12.389], [13.974, 7.871, 4.931], [2.987, 4.408, 6.839], [0.041, 13.55, 3.758], [9.243, 7.251, 3.058], [6.95, 5.301, 6.266], [9.387, 10.151, 7.129], [7.166, 3.054, 11.786], [9.286, 6.866, 9.354], [7.745, 13.492, 2.5], [0.336, 4.089, 12.437], [10.699, 9.781, 0.525], [10.5, 0.688, 10.615], [5.983, 10.801, 4.477], [5.316, 5.889, 9.984], [3.094, 1.029, 5.84], [14.234, 9.83, 1.658]]}}, "structure_relaxed_by_dft": {"cubic_cell_side_angstrom": 14.384, "positions_angstrom": {"As": [[6.251, 9.665, 9.466], [11.595, 10.744, 4.085], [8.183, 0.718, 5.72], [12.655, 12.566, 2.702], [4.635, 2.765, 6.647], [2.966, 11.607, 6.55], [6.786, 13.149, 11.095], [12.09, 14.2, 12.565], [9.491, 3.371, 7.968], [5.173, 10.484, 6.603], [9.301, 13.248, 4.427], [2.588, 10.868, 8.951], [13.678, 10.216, 5.334], [0.514, 14.227, 7.604], [11.573, 1.86, 13.957], [3.88, 13.484, 13.939], [4.423, 13.611, 6.791], [13.801, 1.609, 8.873], [2.851, 13.036, 10.159], [13.301, 3.36, 7.116], [1.586, 7.205, 1.721], [5.5, 13.371, 4.537], [1.423, 8.27, 6.474], [0.596, 6.555, 8.085], [6.348, 3.859, 9.673], [6.794, 12.008, 8.939], [2.371, 3.377, 9.047], [12.718, 10.074, 7.66], [9.588, 3.489, 3.962], [9.806, 13.492, 1.018], [9.246, 11.999, 8.75], [6.881, 9.392, 11.797], [8.088, 11.48, 12.367], [4.547, 2.193, 9.117], [11.008, 0.005, 3.019], [11.664, 4.16, 8.781], [8.9, 5.042, 2.127], [6.95, 7.701, 5.96], [12.171, 1.98, 5.428], [4.846, 12.016, 1.373], [13.09, 7.992, 8.898], [2.752, 4.619, 12.803], [10.279, 1.315, 6.909], [13.101, 14.055, 5.961], [12.204, 8.942, 2.444], [4.656, 8.072, 6.841], [0.19, 11.528, 8.529], [12.114, 14.237, 8.801]], "Ge": [[0.929, 12.714, 11.717], [3.055, 5.282, 10.433], [4.724, 5.425, 1.265], [5.469, 2.371, 13.366], [9.111, 8.198, 0.829], [10.766, 5.364, 13.525], [14.103, 6.171, 13.632], [4.573, 12.314, 11.85], [11.229, 6.528, 8.147], [14.174, 9.84, 13.751], [9.157, 4.809, 5.979], [5.443, 8.464, 1.248], [7.994, 8.559, 8.101]], "Se": [[8.679, 6.547, 13.499], [3.166, 7.384, 5.065], [2.474, 4.937, 1.774], [1.426, 11.697, 13.796], [12.19, 7.034, 12.579], [6.073, 0.17, 14.077], [4.626, 9.969, 12.382], [3.641, 13.353, 2.947], [10.669, 6.645, 5.847], [7.504, 2.322, 4.055], [1.53, 7.735, 13.621], [1.838, 7.294, 10.023], [5.778, 3.313, 1.158], [9.286, 1.218, 14.317], [7.365, 9.812, 0.969], [9.894, 10.998, 10.886], [14.353, 0.496, 12.128], [11.075, 3.431, 12.16], [3.628, 9.935, 1.701], [5.038, 6.933, 13.832], [13.793, 6.114, 1.62], [11.132, 4.559, 1.354], [5.684, 6.804, 2.952], [13.651, 11.341, 10.713], [3.268, 2.259, 12.478], [13.969, 7.837, 4.981], [2.904, 4.431, 6.931], [0.049, 13.457, 4.07], [9.313, 7.259, 2.999], [6.827, 5.334, 6.266], [9.361, 10.242, 7.114], [7.119, 3.172, 11.862], [9.23, 6.983, 9.433], [7.884, 13.295, 2.482], [0.387, 4.202, 12.506], [10.898, 9.751, 0.542], [10.758, 0.52, 10.664], [6.125, 11.049, 4.473], [5.278, 5.951, 9.944], [3.046, 1.031, 5.97], [14.34, 9.874, 1.839]]}}, "run_times": ["melt and quench on a learned NEP in LAMMPS, and an anneal on PET-MAD-S 1.6, 6 runs (98 to 102 atoms): 1,071 to 1,461 s each on 4 vCPUs (AMD EPYC).", "r²SCAN+rVV10 relaxation in VASP, 6 runs (98 to 102 atoms): 463 to 906 s each on 16 vCPUs (AMD EPYC, Intel Xeon).", "r²SCAN response to a field in VASP, 3 runs (98 to 102 atoms): 1,564 to 6,024 s each on 16 vCPUs (AMD EPYC, Intel Xeon).", "r²SCAN+rVV10 force constants in VASP, 3 runs (98 to 102 atoms): 571 to 802 s each on 16 vCPUs (AMD EPYC).", "r²SCAN+rVV10 elastic constants in VASP, 6 runs (98 to 102 atoms): 562 to 952 s each on 16 vCPUs (AMD EPYC, Intel Xeon).", "HSE06 levels in VASP, 4 runs (98 to 102 atoms): 126 to 1,479 s each on 16 vCPUs (AMD EPYC, Intel Xeon).", "r²SCAN optical spectrum in VASP, 4 runs (98 to 102 atoms): 394 to 680 s each on 16 vCPUs (AMD EPYC, Intel Xeon).", "r²SCAN response to a field in VASP, with no result: 67 s on 16 vCPUs (Intel Xeon)."]}